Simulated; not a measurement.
{"formula": "C20H17GeN", "space_group": "P-1", "property": "Bader charges", "method": {"name": "r²SCAN+rVV10, with Bader's analysis of the density", "program": "our DFT code", "known_error": "In our tests on over 100 crystals, our DFT code's and VASP's mean charges of an element differed by 0.01 e in the median, and by about 0.3 e at most, in perchlorates, where our DFT code's match a calculation with all the electrons."}, "notes": ["Sites are numbered by element in the order of the structure's list, and are given only where an element's atoms differ by 0.05 e or more.", "A Bader charge is not an oxidation state: in a salt it's usually smaller, and in an alloy it also counts how the atoms share the space.", "Our own script averages the atoms' charges, and gives any maximum of the density on a bond between two like atoms of a non-metal or metalloid to those atoms.", "The remaining notes are on the crystal's structure and ground state.", "In a crystal of molecules, the gap in r²SCAN+rVV10 was typically 35 to 45% narrower than by G₀W₀ in our tests."], "values": {"mean_charges_e": {"N": -1.31, "H": 0.06, "Ge": 1.58, "C": -0.07}, "charges_of_unlike_sites_e": {"H1": 0.06, "H2": 0.07, "H3": 0.08, "H4": 0.03, "H5": 0.07, "H6": 0.09, "H7": 0.1, "H8": 0.05, "H9": 0.06, "H10": 0.05, "H11": 0.05, "H12": 0.08, "H13": 0.05, "H14": 0.05, "H15": 0.02, "H16": 0.06, "H17": 0.06, "C1": -0.41, "C2": -0.04, "C3": -0.04, "C4": -0.03, "C5": -0.05, "C6": -0.05, "C7": -0.42, "C8": -0.04, "C9": -0.41, "C10": 0.92, "C11": -0.26, "C12": -0.05, "C13": -0.04, "C14": -0.04, "C15": -0.04, "C16": -0.04, "C17": -0.06, "C18": -0.06, "C19": -0.06, "C20": -0.05}, "mean_basin_volumes_Å3": {"N": 22.8, "H": 6.6, "Ge": 12.1, "C": 11.6}}, "structure": {"cell": {"a": 9.23, "b": 9.326, "c": 9.578, "alpha": 92.33, "beta": 108.05, "gamma": 98.17}, "sites": [["N", "2i", 0.1736, 0.1293, 0.0141], ["H", "2i", 0.0262, 0.8, 0.5434], ["H", "2i", 0.0653, 0.0675, 0.676], ["H", "2i", 0.0782, 0.8588, 0.8704], ["H", "2i", 0.0874, 0.6725, 0.1266], ["H", "2i", 0.1336, 0.4233, 0.7514], ["H", "2i", 0.167, 0.9364, 0.179], ["H", "2i", 0.2485, 0.4666, 0.0932], ["H", "2i", 0.3095, 0.6152, 0.5825], ["H", "2i", 0.3224, 0.0419, 0.4332], ["H", "2i", 0.3426, 0.0959, 0.8144], ["H", "2i", 0.3562, 0.921, 0.9909], ["H", "2i", 0.3783, 0.3906, 0.2371], ["H", "2i", 0.3929, 0.8805, 0.6336], ["H", "2i", 0.4136, 0.4888, 0.8691], ["H", "2i", 0.4435, 0.3915, 0.5143], ["H", "2i", 0.4667, 0.7413, 0.2674], ["H", "2i", 0.4722, 0.2617, 0.0114], ["Ge", "2i", 0.135, 0.4163, 0.3009], ["C", "2i", 0.0846, 0.6358, 0.8013], ["C", "2i", 0.0964, 0.2136, 0.5162], ["C", "2i", 0.1498, 0.7763, 0.8685], ["C", "2i", 0.1477, 0.1385, 0.6401], ["C", "2i", 0.1543, 0.7167, 0.2385], ["C", "2i", 0.1813, 0.5328, 0.803], ["C", "2i", 0.1937, 0.6243, 0.3508], ["C", "2i", 0.1995, 0.8665, 0.2675], ["C", "2i", 0.2018, 0.3065, 0.4699], ["C", "2i", 0.212, 0.2412, 0.0826], ["C", "2i", 0.2576, 0.3797, 0.1673], ["C", "2i", 0.2794, 0.6848, 0.4934], ["C", "2i", 0.2861, 0.9253, 0.4097], ["C", "2i", 0.3044, 0.1555, 0.7185], ["C", "2i", 0.3085, 0.8125, 0.9365], ["C", "2i", 0.326, 0.8346, 0.5226], ["C", "2i", 0.3403, 0.5699, 0.8697], ["C", "2i", 0.359, 0.3219, 0.5494], ["C", "2i", 0.4041, 0.7097, 0.9363], ["C", "2i", 0.4107, 0.2469, 0.6731]], "relaxed_in": "r²SCAN+rVV10", "starting_structure": "a measured one from the Crystallography Open Database"}, "ground_state": {"method": "r²SCAN+rVV10", "program": "our DFT code", "energy_above_hull_meV_per_atom": 196, "magnetic_order": "none"}, "run_times": {"this_property": ["Our DFT code, r²SCAN+rVV10 single point with Bader charges (78 atoms, 60 k-points): 61 s on 16 vCPUs (Intel Xeon)."]}}